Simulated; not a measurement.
{"material": "amorphous SiO₂/largely crystalline HfO₂ with an oxide layer of 50% Ce and 50% Po", "family": "dipole layers between amorphous silica and largely crystalline hafnia", "design": {"dopant": "Ce", "codopant": "Po", "share": 50}, "added_cations_1e14_per_cm2": {"Ce": 3.63, "Po": 3.63}, "method": "Learned potentials made this structure. NEP89 quenched the two films, and PET-MAD relaxed them, and then, with every mass set to 25 u, melted the middle of the stack at 5000 K, held it at 3200 K for 4.5 ps, cooled it to 1400 K in 9 ps and then to 100 K, and relaxed it. r²SCAN at 500 eV (PAW, Γ point, dipole correction) then relaxed it for up to 12 steps, towards 0.12 eV/Å. Atoms tagged 0 stayed where the potentials put them, and those tagged 2 moved as one body. The undoped stacks' and crystalline oxides' values were calculated beforehand in the DFT code, with the same PAW files. A threshold shift is the vacuum step of a blank, which is the same stack with a layer of HfO₂, less this stack's.", "check_against_measurements": "This method missed its check: for six elements, differences between mean shifts were 0.32 V off, where 0.25 was allowed and predicting no change gives 0.44. That supports a large change's direction, and not its size. The other quantities are unchecked. No measured shift was compared for Ce. No measured shift was compared for Po.", "limits": "There is no silicon channel, gate metal or fixed charge, and the layer was put at the interface by hand. The potentials have no explicit long-range electrostatics. PET-MAD's energies favour large dipoles more than r²SCAN's do, so it probably exaggerates differences between layers. The slab's free faces can set its gap. The melt's height is fixed by an assumed volume for each oxide, which the added thickness mostly repeats.", "note": "This is one small glass. Its step scatters from glass to glass by 0.6 to 1.2 V, depending on the layer, so only the mean of many is a prediction. A state's shares are as the DFT code divides it among the atoms, and another division would give other shares.", "zero_of_the_shifts": "The blank only adds HfO₂ to HfO₂, which should shift nothing, yet its vacuum step lies 0.26 ± 0.05 V from that of the stack with no layer, for an unknown cause. So the zero of these shifts is unsure by about that much, and those from the blank were mostly more negative than the measured ones.", "threshold_shift_of_all_cells_V": {"mean": -0.741, "standard_error": 0.06, "cells": 122, "mean_from_the_stack_with_no_layer": -0.474}, "r2SCAN": {"vacuum_step_hafnia_less_silica_eV": -0.043, "slab_gap_eV": 1.147, "highest_filled_state_shares": {"O": 0.94, "Si": 0.0, "Hf": 0.06, "Po": 0.0, "Ce": 0.0}, "lowest_empty_state_shares": {"O": 0.03, "Si": 0.0, "Hf": 0.0, "Po": 0.0, "Ce": 0.97}, "threshold_shift_V": -1.565, "largest_force_left_eV_per_angstrom": 0.148, "dopants": {"Ce": {"effective_coordination_number": 3.68, "oxygen_bond_angstrom": 2.121, "share_of_its_oxygens_on_Si": 0.14, "share_of_its_oxygens_on_Hf": 0.57}, "Po": {"effective_coordination_number": 3.42, "oxygen_bond_angstrom": 2.056, "share_of_its_oxygens_on_Si": 0.4, "share_of_its_oxygens_on_Hf": 0.6}}, "Si_O_Si_bridges": 39, "oxygens_on_one_Si": 18, "O_O_bonds": 0}, "structure_from_the_learned_potentials": {"cell_angstrom": [10.5, 10.5, 30.0], "elements": "O O O Si O Si O Si O O O Si Si O Si O Si O O Si O O O Si Si O O O Si Si O Si O Si O Si O Si O Si O O Si O Si O O O O Si O O O O O O O O O O Si O Si O Si O O O O O Si O Hf Hf O Hf O O O O O O Hf O Hf Hf O Hf O Hf O O O O O Hf Hf Hf O O Hf O Hf O O O O Hf Hf O O O Hf O O O Hf O O Hf O O O Hf O O O O O O Hf O Hf O O O Hf O O Hf O O Hf O O Po O Ce O Ce Ce O Ce O Po O O O O O O O O Po O Po O O", "tags": "111010011010001111101001000000111001010101100100101101010011110010001110222112122122121111221112111212121121212122121122212221212111212212121221111111111111111111111111", "positions_angstrom": [[2.674, 5.548, 10.078], [10.138, 1.197, 16.741], [4.554, 0.308, 9.984], [3.048, 6.274, 8.668], [5.95, 6.096, 10.244], [3.704, 4.766, 6.202], [3.866, 1.414, 7.713], [10.059, 1.052, 15.109], [9.597, 8.236, 12.017], [5.513, 8.206, 5.588], [8.023, 6.217, 12.006], [8.765, 9.824, 6.52], [5.03, 0.634, 8.53], [2.208, 0.648, 5.764], [0.573, 7.896, 11.497], [6.352, 0.149, 11.768], [5.672, 7.343, 9.217], [8.884, 0.587, 12.405], [8.47, 1.707, 10.048], [8.962, 6.721, 6.712], [6.269, 2.486, 19.005], [8.94, 5.704, 7.991], [10.147, 10.12, 5.676], [2.179, 5.412, 11.643], [7.987, 1.631, 8.507], [7.657, 6.452, 5.741], [0.04, 3.918, 9.149], [5.44, 9.821, 7.638], [5.764, 9.775, 6.031], [8.961, 4.293, 8.788], [5.352, 4.717, 17.187], [5.363, 9.772, 10.956], [2.102, 10.399, 10.176], [3.611, 1.467, 6.112], [2.461, 5.691, 5.6], [7.076, 5.268, 11.084], [8.666, 0.412, 7.71], [8.22, 7.253, 15.792], [1.766, 6.825, 7.846], [0.876, 9.664, 9.365], [6.324, 6.992, 7.785], [8.033, 4.458, 10.098], [6.134, 5.017, 15.837], [6.371, 1.542, 8.58], [6.106, 6.777, 6.18], [7.598, 8.71, 16.213], [8.414, 3.063, 7.858], [5.112, 5.533, 5.776], [4.057, 9.124, 11.714], [1.471, 6.856, 6.237], [6.127, 8.641, 10.056], [10.019, 10.231, 10.02], [4.819, 0.511, 5.436], [9.961, 2.501, 14.286], [8.879, 8.308, 7.117], [3.692, 2.608, 16.824], [3.632, 4.993, 7.823], [3.628, 3.132, 5.79], [0.855, 8.119, 9.916], [6.354, 4.327, 12.192], [9.532, 0.943, 10.997], [1.569, 8.936, 12.279], [1.202, 9.896, 6.182], [1.726, 8.403, 5.703], [8.442, 7.521, 12.874], [1.096, 9.805, 7.787], [4.09, 7.516, 8.866], [7.354, 10.024, 5.704], [9.123, 6.576, 16.9], [1.178, 1.843, 8.097], [2.658, 10.005, 11.68], [10.402, 6.494, 5.97], [4.113, 9.365, 24.13], [9.37, 9.36, 24.142], [5.259, 0.612, 24.564], [2.883, 9.557, 20.523], [1.579, 4.167, 20.969], [0.333, 2.36, 22.746], [5.323, 0.27, 17.106], [5.585, 5.864, 22.745], [5.256, 4.114, 24.559], [3.699, 0.9, 19.658], [4.109, 5.861, 24.13], [8.115, 2.36, 22.559], [5.612, 0.486, 19.13], [1.45, 0.612, 23.028], [8.736, 1.32, 18.834], [5.327, 8.954, 16.147], [0.29, 8.92, 16.343], [8.36, 5.776, 20.448], [0.336, 9.361, 22.747], [8.111, 5.863, 22.558], [1.579, 0.549, 20.948], [9.142, 3.825, 19.9], [1.906, 6.754, 16.011], [1.445, 7.61, 23.024], [5.6, 4.451, 19.195], [2.392, 2.386, 20.304], [7.136, 7.422, 20.956], [2.819, 0.616, 24.503], [1.404, 2.217, 13.184], [0.012, 7.606, 24.557], [2.755, 5.709, 20.264], [5.255, 7.612, 24.561], [8.707, 0.181, 15.051], [6.695, 0.72, 20.901], [8.073, 0.612, 24.521], [6.055, 7.726, 19.28], [4.11, 2.361, 24.132], [2.093, 5.673, 18.414], [2.858, 5.858, 22.541], [7.156, 8.437, 13.142], [1.447, 4.11, 23.025], [2.864, 9.372, 22.542], [1.092, 2.396, 18.832], [5.59, 9.365, 22.75], [7.804, 2.334, 20.395], [6.67, 1.979, 13.916], [2.816, 4.113, 24.498], [9.367, 2.357, 24.142], [0.33, 5.859, 22.742], [10.024, 6.475, 19.749], [8.07, 7.612, 24.515], [6.701, 4.112, 23.041], [0.012, 4.109, 24.56], [6.761, 6.489, 15.496], [2.863, 2.359, 22.541], [3.794, 3.811, 19.794], [2.816, 7.614, 24.493], [3.23, 9.678, 16.077], [8.775, 10.074, 17.578], [5.488, 10.307, 14.52], [9.365, 5.858, 24.141], [4.277, 7.785, 14.676], [8.069, 4.111, 24.515], [8.119, 9.369, 22.56], [7.258, 10.49, 13.528], [0.017, 0.609, 24.562], [2.06, 7.724, 20.533], [6.705, 0.613, 23.045], [6.82, 4.156, 20.914], [5.59, 2.362, 22.751], [6.7, 7.613, 23.042], [4.676, 6.212, 19.908], [7.386, 4.01, 15.508], [5.066, 6.555, 13.358], [1.872, 3.858, 11.871], [2.691, 4.582, 16.371], [3.248, 6.003, 12.691], [4.074, 1.343, 15.376], [1.726, 2.761, 9.544], [0.345, 1.862, 11.328], [0.392, 7.244, 18.019], [9.902, 9.055, 18.674], [1.81, 8.578, 15.069], [4.917, 4.965, 14.711], [7.069, 9.519, 18.656], [2.786, 0.858, 12.538], [0.874, 6.353, 11.852], [7.102, 5.897, 18.88], [2.673, 2.991, 14.462], [0.96, 0.562, 14.449], [4.743, 9.156, 19.952], [7.925, 3.432, 13.594], [9.009, 7.121, 14.346], [9.951, 3.01, 17.934], [5.105, 7.651, 17.527], [0.833, 3.958, 16.505]]}, "structure_after_r2SCAN": {"cell_angstrom": [10.5, 10.5, 30.0], "elements": "O O O Si O Si O Si O O O Si Si O Si O Si O O Si O O O Si Si O O O Si Si O Si O Si O Si O Si O Si O O Si O Si O O O O Si O O O O O O O O O O Si O Si O Si O O O O O Si O Hf Hf O Hf O O O O O O Hf O Hf Hf O Hf O Hf O O O O O Hf Hf Hf O O Hf O Hf O O O O Hf Hf O O O Hf O O O Hf O O Hf O O O Hf O O O O O O Hf O Hf O O O Hf O O Hf O O Hf O O Po O Ce O Ce Ce O Ce O Po O O O O O O O O Po O Po O O", "tags": "111010011010001111101001000000111001010101100100101101010011110010001110222112122122121111221112111212121121212122121122212221212111212212121221111111111111111111111111", "positions_angstrom": [[2.69, 5.563, 10.101], [10.146, 0.997, 16.744], [4.581, 0.296, 9.991], [3.048, 6.274, 8.668], [5.949, 6.079, 10.271], [3.704, 4.766, 6.202], [3.866, 1.414, 7.713], [10.131, 0.928, 15.105], [9.61, 8.242, 12.101], [5.513, 8.206, 5.588], [8.033, 6.217, 12.018], [8.765, 9.824, 6.52], [5.03, 0.634, 8.53], [2.208, 0.648, 5.764], [0.555, 7.856, 11.509], [6.358, 0.062, 11.805], [5.674, 7.316, 9.224], [8.749, 0.86, 12.396], [8.51, 1.764, 10.02], [8.962, 6.721, 6.712], [6.597, 2.104, 19.089], [8.94, 5.704, 7.991], [10.147, 10.12, 5.676], [2.205, 5.405, 11.676], [7.987, 1.631, 8.507], [7.657, 6.452, 5.741], [0.04, 3.918, 9.149], [5.44, 9.821, 7.638], [5.764, 9.775, 6.031], [8.961, 4.293, 8.788], [5.709, 4.386, 17.178], [5.374, 9.731, 10.944], [2.124, 10.305, 10.166], [3.611, 1.467, 6.112], [2.461, 5.691, 5.6], [7.097, 5.256, 11.103], [8.666, 0.412, 7.71], [8.337, 7.164, 15.849], [1.766, 6.825, 7.846], [0.848, 9.659, 9.373], [6.324, 6.992, 7.785], [8.047, 4.473, 10.098], [6.323, 4.873, 15.792], [6.371, 1.542, 8.58], [6.106, 6.777, 6.18], [7.735, 8.638, 16.232], [8.414, 3.063, 7.858], [5.112, 5.533, 5.776], [4.078, 9.062, 11.692], [1.471, 6.856, 6.237], [6.153, 8.622, 10.034], [10.036, 10.285, 10.08], [4.819, 0.511, 5.436], [10.11, 2.412, 14.334], [8.879, 8.308, 7.117], [3.76, 2.524, 17.07], [3.632, 4.993, 7.823], [3.628, 3.132, 5.79], [0.744, 8.11, 9.916], [6.443, 4.266, 12.203], [9.542, 1.028, 11.02], [1.606, 8.844, 12.279], [1.202, 9.896, 6.182], [1.726, 8.403, 5.703], [8.471, 7.47, 12.943], [1.096, 9.805, 7.787], [4.09, 7.516, 8.866], [7.354, 10.024, 5.704], [9.221, 6.53, 16.997], [1.193, 1.81, 8.142], [2.672, 9.927, 11.674], [10.402, 6.494, 5.97], [4.383, 9.004, 24.256], [9.64, 8.999, 24.268], [5.53, 0.251, 24.69], [3.15, 9.192, 20.662], [1.867, 3.806, 21.076], [0.604, 1.999, 22.871], [5.426, -0.013, 17.282], [5.856, 5.503, 22.871], [5.526, 3.754, 24.685], [3.994, 0.544, 19.824], [4.379, 5.5, 24.255], [8.386, 1.999, 22.685], [5.889, 0.106, 19.294], [1.721, 0.251, 23.153], [9.108, 0.95, 19.056], [5.558, 8.736, 16.265], [0.256, 8.823, 16.479], [8.563, 5.415, 20.587], [0.607, 9.001, 22.873], [8.381, 5.503, 22.684], [1.858, 0.197, 21.068], [9.417, 3.471, 20.029], [2.006, 6.7, 16.172], [1.716, 7.25, 23.149], [5.877, 4.052, 19.218], [2.672, 2.027, 20.423], [7.38, 7.07, 21.046], [3.09, 0.256, 24.629], [1.516, 2.153, 13.28], [0.283, 7.245, 24.683], [3.068, 5.352, 20.419], [5.526, 7.251, 24.686], [8.816, 0.063, 14.837], [6.966, 0.371, 21.029], [8.344, 0.251, 24.646], [6.293, 7.35, 19.367], [4.38, 2.0, 24.258], [2.415, 5.454, 18.543], [3.129, 5.497, 22.666], [7.166, 8.353, 13.235], [1.717, 3.749, 23.151], [3.135, 9.012, 22.668], [1.397, 2.045, 18.889], [5.861, 9.004, 22.876], [8.089, 1.974, 20.547], [6.649, 1.903, 13.965], [3.086, 3.752, 24.624], [9.638, 1.997, 24.268], [0.601, 5.498, 22.868], [10.248, 6.036, 19.822], [8.341, 7.252, 24.641], [6.971, 3.752, 23.167], [0.283, 3.748, 24.686], [6.85, 6.423, 15.608], [3.133, 1.999, 22.667], [4.081, 3.457, 19.89], [3.087, 7.253, 24.618], [3.228, 9.56, 16.227], [9.15, 9.758, 17.832], [5.544, 10.209, 14.689], [9.635, 5.497, 24.267], [4.382, 7.714, 14.759], [8.34, 3.75, 24.641], [8.39, 9.009, 22.685], [7.219, 10.42, 13.595], [0.287, 0.248, 24.688], [2.335, 7.349, 20.699], [6.975, 0.252, 23.17], [7.07, 3.796, 21.003], [5.86, 2.001, 22.877], [6.97, 7.252, 23.168], [4.972, 5.829, 19.978], [7.595, 4.032, 15.22], [5.083, 6.482, 13.43], [1.965, 3.849, 11.976], [2.832, 4.477, 16.546], [3.249, 6.068, 12.724], [4.113, 1.155, 15.682], [1.7, 2.734, 9.593], [0.375, 1.884, 11.4], [0.576, 6.912, 18.163], [10.27, 8.755, 18.967], [1.8, 8.515, 15.242], [4.999, 4.917, 14.777], [7.348, 9.162, 18.749], [2.802, 0.788, 12.507], [0.853, 6.302, 11.84], [7.364, 5.527, 18.97], [2.756, 2.804, 14.652], [1.059, 0.423, 14.496], [5.028, 8.786, 20.116], [8.003, 3.169, 13.405], [9.084, 7.025, 14.383], [10.217, 2.718, 18.13], [5.238, 7.448, 17.638], [0.907, 3.995, 16.797]]}, "run_times": ["melt and quench of 2 cells with the learned potential PET-MAD, 64 runs (168 atoms): 2,161 to 6,933 s each on 4 vCPUs (AMD EPYC, Intel Xeon).", "r²SCAN relaxation, 127 runs (168 atoms): 713 to 6,654 s each on 16 vCPUs (AMD EPYC, Intel Xeon).", "HSE06 single point, 4 runs (168 atoms): 959 to 1,657 s each on 16 vCPUs (AMD EPYC, Intel Xeon).", "r²SCAN relaxation, with no result as it passed its time limit: 21,604 s on 16 vCPUs (Intel Xeon)."]}